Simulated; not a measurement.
{"subject": "Diffusion of one Ir adatom at a B step (with a triangular microfacet) of Al(111)", "series": ["Adatoms at a B step (with a triangular microfacet) of Al(111), in which the adatom changes", "Ir adatoms at a B step (with a triangular microfacet) of metals' close-packed faces, in which the substrate's metal changes"], "substrate": "The cell has Al₉₆ and one adatom, in 11.28 × 13.23 Å at 90°, and is 25.3 Å high. It was cut from the fcc crystal (a = 3.990 Å in r²SCAN+rVV10), with close-packed rows along x, and its lowest 48 atoms are held. The slab is the vicinal (3 3 2) face, whose straight steps have no kinks and lie only five or six rows apart. The clean slab was relaxed in each semilocal method, also from one random shake, which found nothing lower by over 0.02 eV. No other reconstruction was tried, whatever the real face does.", "method": {"r²SCAN+rVV10": "Plane-wave PAW in the DFT code, with a cutoff of 570 eV (the middle of a smooth one), 3 × 3 k-points centred on Γ, Gaussian smearing of 0.15 eV extrapolated to zero, and a dipole correction. Sites and saddles were run without spin, unless a test of each found a lower magnetic state. Each site and saddle is converged to 0.03 eV/Å on DFT's own forces, and each saddle's DFT curvature along its path is negative or nearly zero, unless a doubt says otherwise. Forces had an SCF tolerance of 1e-6 eV an atom, which is looser than the default. Each energy had the default, and the program's search for lower electronic states.", "PBEsol": "Converged in the same way at its own lattice constant (+0.6%), with a cutoff of 420 eV. r²SCAN+rVV10's points didn't give its barriers, so it had a search of its own, from those paths.", "RPBE": "Converged in the same way at its own lattice constant (+1.9%), with a cutoff of 420 eV. Its points began at r²SCAN+rVV10's, and it had no search of its own for other sites or paths.", "search": "The learned potential PET-MAD-S v1.6.0 and then PET-OMAD-S v1.0.0, corrected to this case's 39 r²SCAN+rVV10 points, proposed the structures. From 19 unlike places it found 8 sites and traced 9 paths between sites. Exchange with the surface's atoms isn't covered. Every energy here is DFT's, but which sites a saddle joins, and the stability of each point in other directions, rest on that corrected potential.", "left_out": "The energies have no zero-point or thermal part, and no spin–orbit coupling. The cell is neutral, and the surface has no defects but those named."}, "known_errors": ["Against 5 measured barriers along steps, r²SCAN+rVV10's median error is 35% (0.27 eV), and against 10 measured Ehrlich–Schwoebel barriers it is 0.15 eV (120% of their mean size), with 0.68 eV the worst. PBEsol's are 39% and 136%, and RPBE's 30% and 98%. Always guessing the median measured value would err by 18% and 0.05 eV (44%), so both miss our marks. It was noticed afterwards that one measured descent probably counts from a trap at the step's brink. Counted so, r²SCAN+rVV10's median error falls to 0.10 eV (85%), which still misses. Real steps have kinks, at which descent can be easier. On flat faces, mostly of metals, r²SCAN+rVV10's barriers have a median error of 26% against 87 measurements, which misses our mark of 20%.", "Against 26 measured adsorption energies of metal atoms, nearly all on metals, r²SCAN+rVV10's median error is 26% (0.53 eV; always guessing the measured median gives 15%), and it binds too strongly in 21. That misses our mark of 10%.", "A harder search from other starts, begun on another potential, was made for 7 random cases of this sort (1 slower one had not ended, and may do worse). It changed none of 27 barriers by over 0.03 eV, and 1 more had a value in only one of the searches. Rearranged structures are only met by chance, and it met one over 0.1 eV below the usual search's lowest in none of those cases.", "In 4 random cases at steps, one more layer with a finer k-mesh and more vacuum changed barriers by a mean of 0.02 eV (4% of their mean size) and at most 0.05 eV, and adsorption energies by a mean of 0.01 eV (1% or less of their mean size) and at most 0.01 eV. It changed one case's Ehrlich–Schwoebel barriers by more, from +0.09 to -0.06 eV by a hop, and from -0.07 to -0.16 by exchange. Wider terraces weren't tried. "], "meanings": "An adsorption energy is from the clean slab and the free atom, and is negative where the atom binds. The terrace's hop runs along the step, between the first and second rows behind the edge's own. A barrier for descending counts from the lowest site at the brink, or from the terrace's if the brink has none. An Ehrlich–Schwoebel barrier is the descent's saddle less that of the terrace's hop. In an exchange the adatom takes the place of an atom of the edge, and pushes it out to the step's foot. Exchange on the terrace and along the foot isn't covered, though on some (100) faces it is the terrace's easier move.", "doubts": ["Some of these results are doubtful; see the notes after them."], "energies_eV": {"barrier for hopping along the step's foot": {"r²SCAN+rVV10": 0.506, "PBEsol": 0.482, "RPBE": 0.464}, "barrier for descending by a hop": {"PBEsol": 0.505}, "barrier for descending by exchange": {"PBEsol": 0.007}, "energy at the step's foot, from the terrace": {"r²SCAN+rVV10": -1.543, "PBEsol": -1.565, "RPBE": -1.298}, "adsorption energy at the step's foot": {"r²SCAN+rVV10": -8.312, "PBEsol": -9.145, "RPBE": -7.549}, "adsorption energy in the rearranged structure": {"r²SCAN+rVV10": -8.997}}, "not_found": ["The barrier for hopping on the terrace isn't given in r²SCAN+rVV10 and RPBE, as r²SCAN+rVV10's lowest route has its top at the brink, between the edge's row and the first one behind it. That route's top lies 0.26 and 0.26 eV above the site.", "The barrier for hopping on the terrace isn't given in PBEsol, as PBEsol's lowest route runs below the site from which it starts, by 0.66 eV on the corrected potential, so the atom may be trapped on the way. That route's top lies 0.25 eV above the site.", "Nor is any Ehrlich–Schwoebel barrier given in r²SCAN+rVV10, PBEsol and RPBE, as those count from the terrace's saddle.", "r²SCAN+rVV10 has no barrier for descending by a hop, as the paths that were tried lead down into a rearranged structure."], "agreement_between_methods": ["The barrier for hopping along the step's foot spans 0.042 eV among these 3 methods, or 9% of their mean size.", "The adsorption energy at the step's foot spans 1.596 eV among these 3 methods, or 19% of their mean size.", "They agree on the sign of each energy that more than one of them gives."], "sites_and_saddles_in_r²SCAN+rVV10": {"terrace site": {"nearest_neighbours_A": "2 Al at 2.31, 1 Al at 2.48, 1 Al at 2.50", "distance_beyond_the_edge's_row_A": -2.42, "height_over_the_edge's_row_A": 1.47, "most_displaced_atom_of_the_slab": "Al, by 0.37 Å", "adatom's_Hirshfeld_moment_muB": 0.0, "change_in_the_work_function_eV": 0.05, "atoms_around_the_adatom_A": "Ir 0.00 0.00 0.00; Al 1.72 0.27 -1.51; Al -1.72 0.27 -1.51; Al 0.00 2.34 -0.81; Al 0.00 -1.96 -1.54; Al 0.00 1.59 -3.55; Al 2.89 -2.13 -1.86; Al -2.89 -2.13 -1.86; Al 2.90 2.69 -1.01; Al -2.91 2.69 -1.01"}, "saddle on the terrace, whose barrier isn't given": {"energy_over_the_terrace_site_eV": 0.264, "nearest_neighbours_A": "2 Al at 2.30, 1 Al at 2.32", "distance_beyond_the_edge's_row_A": -1.63, "height_over_the_edge's_row_A": 1.44, "most_displaced_atom_of_the_slab": "Al, by 0.21 Å", "adatom's_Hirshfeld_moment_muB": 0.0, "change_in_the_work_function_eV": 0.05, "adatom's_rough_share_of_the_motion_along_the_path": 0.46, "atoms_around_the_adatom_A": "Ir 0.00 0.00 0.00; Al 1.61 -0.54 -1.56; Al -1.62 -0.54 -1.55; Al -0.01 2.05 -1.09; Al -0.01 -2.85 -1.85; Al 2.87 1.89 -1.10; Al -2.90 1.90 -1.11; Al -0.01 0.81 -3.68"}, "site at the step's foot": {"energy_over_the_terrace_site_eV": -1.543, "nearest_neighbours_A": "1 Al at 2.30, 1 Al at 2.44, 1 Al at 2.45, 1 Al at 2.53, 1 Al at 2.56, 1 Al at 2.59", "distance_beyond_the_edge's_row_A": 1.93, "height_over_the_edge's_row_A": -0.73, "most_displaced_atom_of_the_slab": "Al, by 0.47 Å", "adatom's_Hirshfeld_moment_muB": 0.0, "change_in_the_work_function_eV": 0.09, "atoms_around_the_adatom_A": "Ir 0.00 0.00 0.00; Al 0.67 -0.80 -2.05; Al -0.95 1.94 -1.13; Al -1.02 -2.14 0.63; Al 1.86 -1.70 0.31; Al 1.85 1.54 -0.87; Al -2.14 -0.55 -1.35; Al -0.89 -3.12 -2.12; Al 3.46 -0.66 -1.78; Al -0.88 0.55 -3.89"}, "saddle along the step's foot": {"energy_over_the_terrace_site_eV": -1.038, "nearest_neighbours_A": "1 Al at 2.31, 2 Al at 2.41, 1 Al at 2.49, 1 Al at 2.56, 1 Al at 2.73", "distance_beyond_the_edge's_row_A": 1.28, "height_over_the_edge's_row_A": -0.81, "most_displaced_atom_of_the_slab": "Al, by 0.95 Å, with its neighbours 1 Ir at 2.41, 1 Al at 2.62 Å", "adatom's_Hirshfeld_moment_muB": 0.0, "change_in_the_work_function_eV": 0.09, "adatom's_rough_share_of_the_motion_along_the_path": 0.28, "atoms_around_the_adatom_A": "Ir 0.00 0.00 0.00; Al 1.36 -0.04 -1.87; Al -1.93 0.00 -1.44; Al -0.58 -1.92 1.34; Al -0.36 2.31 -0.86; Al 2.16 -1.29 0.47; Al -0.30 -2.24 -1.54; Al 2.48 2.32 -1.03; Al -3.26 -1.50 0.66; Al -0.34 1.16 -3.70; Al 1.02 -3.88 0.33; Al 2.51 -2.52 -1.98; Al -3.24 2.40 -1.09"}, "rearranged structure": {"energy_over_the_terrace_site_eV": -2.228, "nearest_neighbours_A": "1 Al at 2.45, 1 Al at 2.49, 2 Al at 2.58, 1 Al at 2.60, 1 Al at 2.67, 1 Al at 2.68, 1 Al at 2.70", "distance_beyond_the_edge's_row_A": -0.16, "height_over_the_edge's_row_A": -0.35, "most_displaced_atom_of_the_slab": "Al, by 2.35 Å, with its neighbours 1 Ir at 2.49, 1 Al at 2.65, 1 Al at 2.68 Å", "adatom's_Hirshfeld_moment_muB": 0.0, "change_in_the_work_function_eV": 0.04, "atoms_around_the_adatom_A": "Ir 0.00 0.00 0.00; Al -0.03 -1.00 -2.24; Al 0.75 2.30 0.58; Al 1.38 -2.18 -0.05; Al -1.37 1.52 -1.57; Al -1.38 -2.20 -0.02; Al -2.64 0.13 0.38; Al 1.41 1.35 -1.84; Al 2.67 0.19 0.33; Al -2.87 -0.95 -2.19; Al 2.86 -0.99 -2.21; Al -0.08 4.00 -1.27"}}, "clean_surface": {"work_function_eV": {"r²SCAN+rVV10": 4.13, "PBEsol": 4.11, "RPBE": 3.99}}, "free_atom": {"moment_muB": {"r²SCAN+rVV10": 3.0, "PBEsol": 3.0, "RPBE": 3.0}}, "notes_on_the_results": {"doubts": ["The search met a structure in which the atom has gone beneath the surface, or displaced or reacted with its atoms, and which is 0.69 eV lower in r²SCAN+rVV10 and 0.54 eV lower in PBEsol. So any barriers are those of a metastable adatom, and the barrier to that structure, which wasn't calculated, may be lower.", "In r²SCAN+rVV10 and PBEsol a path between sites leads down into a rearranged structure, on the corrected potential. It wasn't counted as a hop, so the atom may well sink or react before it hops, and no rates are given."]}, "run_times": ["r²SCAN+rVV10 relaxation of a bulk metal in the DFT code (1 atoms): 7 s on 8 vCPUs (AMD EPYC).", "r²SCAN+rVV10 relaxation of a clean slab (96 atoms): 130 s on 16 vCPUs (AMD EPYC).", "search for sites and paths on the learned potential PET-MAD-S v1.6.0 (97 atoms): 681 s on 8 vCPUs (Intel Xeon).", "r²SCAN+rVV10 single points that steer the search in the DFT code, 10 runs (97 atoms): 66 to 368 s each on 16 vCPUs (AMD EPYC 9755, Intel Xeon 6975P-C, Intel Xeon Platinum 8488C).", "search for sites and paths on the learned potential PET-OMAD-S v1.0.0, corrected to the DFT points so far, 10 runs (97 atoms): 255 to 2,276 s each on 8 vCPUs (AMD EPYC).", "r²SCAN+rVV10 points that settle a minimum, and its search for lower states, in the DFT code, 6 runs (97 atoms): 227 to 933 s each on 16 vCPUs (AMD EPYC, Intel Xeon).", "r²SCAN+rVV10 points that settle a saddle, and its search for lower states, in the DFT code, 3 runs (97 atoms): 352 to 767 s each on 16 vCPUs (AMD EPYC, Intel Xeon).", "r²SCAN+rVV10 single point of a clean slab, with the search for lower states, in the DFT code (96 atoms): 507 s on 16 vCPUs (AMD EPYC 9755).", "r²SCAN+rVV10 states of a free atom in the DFT code (1 atoms): 242 s on 8 vCPUs (AMD EPYC).", "PBEsol relaxation of a bulk metal in the DFT code (1 atoms): 5 s on 8 vCPUs (AMD EPYC).", "PBEsol relaxation of a clean slab, 2 runs (96 atoms): 25 to 84 s each on 16 vCPUs (AMD EPYC).", "PBEsol single point of a clean slab, with the search for lower states, in the DFT code (96 atoms): 185 s on 16 vCPUs (Intel Xeon 6975P-C).", "PBEsol states of a free atom in the DFT code (1 atoms): 30 s on 8 vCPUs (AMD EPYC).", "PBEsol points that settle a minimum, and its search for lower states, in the DFT code, 6 runs (97 atoms): 98 to 225 s each on 16 vCPUs (AMD EPYC, Intel Xeon).", "PBEsol points that settle a saddle, and its search for lower states, in the DFT code, 7 runs (97 atoms): 123 to 454 s each on 16 vCPUs (AMD EPYC, Intel Xeon).", "PBEsol single points that steer the search in the DFT code, 3 runs (97 atoms): 65 to 196 s each on 16 vCPUs (AMD EPYC, Intel Xeon).", "RPBE relaxation of a bulk metal in the DFT code (1 atoms): 6 s on 8 vCPUs (AMD EPYC).", "RPBE relaxation of a clean slab, 2 runs (96 atoms): 47 to 169 s each on 16 vCPUs (Intel Xeon, Intel Xeon 6975P-C).", "RPBE single point of a clean slab, with the search for lower states, in the DFT code (96 atoms): 133 s on 16 vCPUs (AMD EPYC).", "RPBE states of a free atom in the DFT code (1 atoms): 49 s on 8 vCPUs (AMD EPYC).", "RPBE points that settle a minimum, and its search for lower states, in the DFT code, 2 runs (97 atoms): 125 to 292 s each on 16 vCPUs (Intel Xeon).", "RPBE points that settle a saddle, and its search for lower states, in the DFT code, 3 runs (97 atoms): 140 to 427 s each on 16 vCPUs (Intel Xeon)."]}